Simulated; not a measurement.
{"formula": "YMoF6", "space_group": "R-3", "property": "band gap", "method": {"name": "HSE06, without phonons or spin–orbit coupling", "program": "dft", "known_error": "In our one test on a magnet of a 4d or 5d metal HSE06's gap was about 2 eV wider than the measured one, and in 44 magnetic insulators of 3d metals it missed by 0.7 eV on average."}, "notes": ["Whether the gap is direct is judged in the zone of the magnetic cell, which is twice as large as the crystal's primitive cell and folds its bands.", "Excitations within a partly filled d shell can absorb light far below this gap.", "An atomic sphere holds only a third to three quarters of a 4d or 5d ion's spin.", "The remaining notes are on the crystal's structure and ground state.", "The gap in r²SCAN+U may be too narrow, but a U on Mo or W can also open a gap in a crystal that is really a metal.", "r²SCAN+U can choose the wrong magnetic order, or give one to a crystal that really has none."], "values": {"band_gap_eV": 4.63, "gap_type": "indirect, but nearly direct", "least_direct_gap_eV": 4.65, "sizes_of_the_largest_moments_within_atomic_spheres_μB": {"Mo": 1.76}}, "structure": {"cell": {"a": 5.802, "c": 14.71}, "sites": [["Y", "3a", 0, 0, 0], ["Mo", "3b", 0, 0, 0.5], ["F", "18f", 0.0094, 0.4328, 0.2479]], "relaxed_in": "r²SCAN+U (U = 2.7 eV on Mo)", "starting_structure": "a calculated one from the Alexandria database"}, "ground_state": {"method": "r²SCAN+U", "program": "dft", "energy_above_hull_meV_per_atom": 53, "band_gap_eV": 5.02, "magnetic_order": "antiferromagnetic"}, "run_times": {"this_property": ["HSE06 single point with band energies (16 atoms, 25 k-points, bands at 4 k-points, spin-polarised): 43 s on 16 vCPUs (Intel Xeon Platinum 8488C).", "PBEsol+U single point (16 atoms, 16 k-points, spin-polarised): 6 s on 4 vCPUs (Intel Xeon 6975P-C).", "HSE06 single point (16 atoms, 25 k-points, spin-polarised): 63 s on 16 vCPUs (AMD EPYC).", "Together these used 29 vCPU-minutes."]}}